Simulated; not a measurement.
{"material": "Rh(001) on Ru-ended RuSi(111) (caesium chloride structure)", "family": "metal films on ceramics with which they would react", "design": {"metal": "Rh(001)", "substrate": "RuSi(111):Ru"}, "interface": "Rh(001) on Ru-ended RuSi(111) (caesium chloride structure)", "metal_structure": "fcc", "model": "A clean film on a clean face, at 0 K. It is strained to a common cell with at least six of its atoms to a layer, and never to a smaller one or a multiple of that, even where the two lattices match, so it usually meets the face at many different sites. The work of adhesion is the work to part them, or twice the metal's surface energy if that is less. The contact angle follows from it by the Young–Dupré equation.", "method": "r²SCAN+rVV10 with PAW at 450 eV, in the DFT code. The learned potential PET-MAD searched for the face's reconstruction and the film's placing, and DFT relaxed the lowest that it found, with the ceramic's lower half held and the film's outer layers rigid. There is no dipole correction. Each material's crystal and surface energy, and an insulator's band edges, were calculated once beforehand, and aren't among this design's timed runs.", "check_against_measurements": {"summary": "This method failed its check. On 45 pairs that would react, changes in the work of adhesion were 1.3 J/m² from those of liquid drops, mostly read at second hand, where 0.45 was allowed and predicting none gives 0.94. Under half of the large changes had the right sign. The drops' works were divided by 0.78, for temperature. A real drop lies on the products of its reaction, while this film lies on the unreacted crystal. The angle was not scored, and the height and any barrier are unchecked.", "properties": {}}, "warnings": ["This face's ending names its highest atoms, or an ionic crystal's highest cation, which needn't make up its whole outer plane."], "work_of_adhesion_J_per_m2": 4.15, "work_to_part_J_per_m2": 4.15, "work_to_part_before_sides_relax_J_per_m2": 4.89, "work_to_part_by_PET_MAD_J_per_m2": 3.44, "given_back_as_sides_relax_J_per_m2": {"film": 0.45, "ceramic": 0.28}, "contact_angle_degrees": 70, "metal_surface_energy_J_per_m2": 3.08, "ceramic_surface_energy_mean_of_both_faces_J_per_m2": 2.55, "first_layer_above_highest_ceramic_atom_angstrom": 1.83, "first_layer_to_nearest_ceramic_atom": {"Rh–Ru": {"least_angstrom": 2.4, "mean_angstrom": 2.58, "film_atoms": 12, "film_atoms_near_the_least": 11, "near_means_within_angstrom": 0.35}, "Rh–Si": {"least_angstrom": 2.46, "mean_angstrom": 2.71, "film_atoms": 12, "film_atoms_near_the_least": 9, "near_means_within_angstrom": 0.35}}, "in_the_top_angstrom_of_a_cell_of_the_bare_face": "1 Ru and 1 Si", "area_angstrom2": 87.9, "film_principal_strains": [0.0455, -0.0237], "angle_as_laid_between_film_shortest_in_plane_bond_and_face_shortest_repeat_degrees": 0.0, "k_mesh": [3, 3, 1], "crystals": ["RuSi is indexed in Pm-3m, with a = 2.908 Å, as DFT relaxed it. It started from the Materials Project's entry mp-381, which PET-MAD relaxed first."], "structure_relaxed_by_PET_MAD": {"cell_angstrom": [[-8.225, 0.0, 0.0], [2.056, -10.685, 0.0], [0.0, 0.0, 25.999]], "elements": ["Ru", "Ru", "Ru", "Ru", "Ru", "Ru", "Si", "Si", "Si", "Si", "Si", "Si", "Ru", "Ru", "Ru", "Ru", "Ru", "Ru", "Si", "Si", "Si", "Si", "Si", "Si", "Ru", "Ru", "Ru", "Ru", "Ru", "Ru", "Si", "Si", "Si", "Si", "Si", "Si", "Ru", "Ru", "Ru", "Ru", "Ru", "Ru", "Si", "Si", "Si", "Si", "Si", "Si", "Ru", "Ru", "Ru", "Ru", "Ru", "Ru", "Si", "Si", "Si", "Si", "Si", "Si", "Rh", "Rh", "Rh", "Rh", "Rh", "Rh", "Rh", "Rh", "Rh", "Rh", "Rh", "Rh", "Rh", "Rh", "Rh", "Rh", "Rh", "Rh", "Rh", "Rh", "Rh", "Rh", "Rh", "Rh", "Rh", "Rh", "Rh", "Rh", "Rh", "Rh", "Rh", "Rh", "Rh", "Rh", "Rh", "Rh", "Rh", "Rh", "Rh", "Rh", "Rh", "Rh", "Rh", "Rh", "Rh", "Rh", "Rh", "Rh"], "positions_angstrom": [[0.064, -9.39, 12.828], [-2.039, -5.931, 12.839], [-4.213, -9.442, 12.809], [-6.128, -5.909, 12.878], [0.044, -2.531, 12.772], [-4.207, -2.395, 12.863], [-4.11, -7.069, 12.244], [-6.15, -3.597, 12.135], [0.046, -7.063, 12.294], [-2.101, -3.566, 12.646], [-4.117, 0.06, 12.809], [-0.037, -0.095, 12.461], [-2.073, -8.328, 11.217], [-4.103, -4.739, 11.215], [-6.157, -8.288, 11.177], [0.021, -4.794, 11.197], [-2.056, -1.192, 11.267], [-6.204, -1.163, 11.279], [-0.025, -9.534, 10.458], [-2.047, -5.955, 10.473], [-4.087, -9.505, 10.427], [-6.166, -5.95, 10.463], [-0.042, -2.346, 10.419], [-4.088, -2.336, 10.477], [-4.102, -7.111, 9.563], [-6.163, -3.54, 9.58], [-0.012, -7.138, 9.559], [-2.055, -3.561, 9.559], [-4.118, -0.016, 9.55], [-0.004, -0.003, 9.567], [-2.056, -8.311, 8.771], [-4.113, -4.749, 8.771], [-6.169, -8.311, 8.771], [0.0, -4.749, 8.771], [-2.056, -1.187, 8.771], [-6.169, -1.187, 8.771], [0.0, -9.498, 7.965], [-2.056, -5.936, 7.965], [-4.113, -9.498, 7.965], [-6.169, -5.936, 7.965], [0.0, -2.374, 7.965], [-4.113, -2.374, 7.965], [-4.112, -7.124, 7.002], [-6.169, -3.562, 7.002], [0.0, -7.124, 7.002], [-2.056, -3.562, 7.002], [-4.112, -0.0, 7.002], [-8.225, -0.0, 7.002], [-2.056, -8.311, 6.351], [-4.112, -4.749, 6.351], [-6.169, -8.311, 6.351], [0.0, -4.749, 6.351], [-2.056, -1.188, 6.351], [-6.169, -1.188, 6.351], [0.0, -9.498, 5.5], [-2.056, -5.936, 5.5], [-4.112, -9.498, 5.5], [-6.169, -5.936, 5.5], [0.0, -2.375, 5.5], [-4.112, -2.375, 5.5], [-9.139, -9.868, 15.014], [-8.881, -7.198, 14.712], [-8.814, -4.468, 14.665], [-6.639, -12.501, 15.049], [-6.234, -9.888, 14.752], [-6.232, -7.268, 14.883], [-6.036, -3.875, 14.572], [-4.232, -11.908, 14.084], [-3.485, -9.737, 15.109], [-11.753, -7.16, 14.672], [-11.595, -4.415, 14.663], [-9.249, -12.446, 14.978], [-10.561, -11.206, 16.807], [-10.354, -8.397, 16.752], [-10.267, -5.805, 16.621], [-10.078, -3.205, 16.723], [-7.805, -11.116, 16.808], [-7.632, -8.486, 16.739], [-7.523, -5.818, 16.635], [-7.306, -3.185, 16.739], [-5.032, -11.198, 16.72], [-4.919, -8.461, 16.767], [-4.791, -5.792, 16.603], [-4.604, -3.143, 16.697], [-9.11, -9.823, 18.605], [-8.939, -7.151, 18.605], [-8.767, -4.48, 18.605], [-6.54, -12.494, 18.605], [-6.368, -9.823, 18.605], [-6.197, -7.151, 18.605], [-6.025, -4.48, 18.605], [-3.798, -12.494, 18.605], [-3.626, -9.823, 18.605], [-11.68, -7.151, 18.605], [-11.509, -4.48, 18.605], [-9.281, -12.494, 18.605], [-10.566, -11.158, 20.499], [-10.395, -8.487, 20.499], [-10.224, -5.816, 20.499], [-10.052, -3.144, 20.499], [-7.825, -11.158, 20.499], [-7.653, -8.487, 20.499], [-7.482, -5.816, 20.499], [-7.311, -3.144, 20.499], [-5.083, -11.158, 20.499], [-4.912, -8.487, 20.499], [-4.74, -5.816, 20.499], [-4.569, -3.144, 20.499]]}, "structure_relaxed_by_DFT": {"cell_angstrom": [[-8.225, 0.0, 0.0], [2.056, -10.685, 0.0], [0.0, 0.0, 25.999]], "elements": ["Ru", "Ru", "Ru", "Ru", "Ru", "Ru", "Si", "Si", "Si", "Si", "Si", "Si", "Ru", "Ru", "Ru", "Ru", "Ru", "Ru", "Si", "Si", "Si", "Si", "Si", "Si", "Ru", "Ru", "Ru", "Ru", "Ru", "Ru", "Si", "Si", "Si", "Si", "Si", "Si", "Ru", "Ru", "Ru", "Ru", "Ru", "Ru", "Si", "Si", "Si", "Si", "Si", "Si", "Ru", "Ru", "Ru", "Ru", "Ru", "Ru", "Si", "Si", "Si", "Si", "Si", "Si", "Rh", "Rh", "Rh", "Rh", "Rh", "Rh", "Rh", "Rh", "Rh", "Rh", "Rh", "Rh", "Rh", "Rh", "Rh", "Rh", "Rh", "Rh", "Rh", "Rh", "Rh", "Rh", "Rh", "Rh", "Rh", "Rh", "Rh", "Rh", "Rh", "Rh", "Rh", "Rh", "Rh", "Rh", "Rh", "Rh", "Rh", "Rh", "Rh", "Rh", "Rh", "Rh", "Rh", "Rh", "Rh", "Rh", "Rh", "Rh"], "positions_angstrom": [[0.038, -9.398, 12.795], [-2.045, -5.926, 12.825], [-4.233, -9.471, 12.778], [-6.159, -5.919, 12.822], [0.055, -2.519, 12.756], [-4.206, -2.449, 12.838], [-4.123, -7.091, 12.187], [-6.167, -3.619, 12.115], [0.025, -7.091, 12.207], [-2.092, -3.572, 12.521], [-4.121, 0.018, 12.898], [-0.062, -0.082, 12.424], [-2.082, -8.326, 11.186], [-4.116, -4.757, 11.18], [-6.163, -8.298, 11.147], [0.011, -4.789, 11.172], [-2.041, -1.184, 11.229], [-6.19, -1.168, 11.29], [-0.031, -9.535, 10.425], [-2.057, -5.974, 10.445], [-4.085, -9.514, 10.396], [-6.17, -5.966, 10.411], [-0.033, -2.34, 10.399], [-4.083, -2.334, 10.458], [-4.102, -7.115, 9.554], [-6.166, -3.525, 9.588], [-0.018, -7.141, 9.561], [-2.057, -3.559, 9.563], [-4.123, -0.027, 9.511], [0.009, -0.015, 9.553], [-2.056, -8.311, 8.771], [-4.113, -4.749, 8.771], [-6.169, -8.311, 8.771], [0.0, -4.749, 8.771], [-2.056, -1.187, 8.771], [-6.169, -1.187, 8.771], [0.0, -9.498, 7.965], [-2.056, -5.936, 7.965], [-4.113, -9.498, 7.965], [-6.169, -5.936, 7.965], [0.0, -2.374, 7.965], [-4.113, -2.374, 7.965], [-4.112, -7.124, 7.002], [-6.169, -3.562, 7.002], [0.0, -7.124, 7.002], [-2.056, -3.562, 7.002], [-4.112, -0.0, 7.002], [-8.225, -0.0, 7.002], [-2.056, -8.311, 6.351], [-4.112, -4.749, 6.351], [-6.169, -8.311, 6.351], [0.0, -4.749, 6.351], [-2.056, -1.188, 6.351], [-6.169, -1.188, 6.351], [0.0, -9.498, 5.5], [-2.056, -5.936, 5.5], [-4.112, -9.498, 5.5], [-6.169, -5.936, 5.5], [0.0, -2.375, 5.5], [-4.112, -2.375, 5.5], [-9.132, -9.819, 14.983], [-8.827, -7.172, 14.643], [-8.808, -4.436, 14.617], [-6.625, -12.438, 14.992], [-6.233, -9.842, 14.708], [-6.201, -7.192, 14.861], [-6.005, -3.943, 14.555], [-4.17, -11.968, 14.132], [-3.49, -9.71, 15.049], [-11.764, -7.145, 14.621], [-11.527, -4.37, 14.643], [-9.243, -12.39, 14.908], [-10.566, -11.16, 16.74], [-10.351, -8.356, 16.682], [-10.229, -5.763, 16.596], [-10.067, -3.145, 16.663], [-7.815, -11.094, 16.752], [-7.61, -8.458, 16.678], [-7.513, -5.767, 16.584], [-7.283, -3.129, 16.669], [-5.044, -11.154, 16.676], [-4.907, -8.422, 16.714], [-4.744, -5.736, 16.559], [-4.615, -3.091, 16.64], [-9.101, -9.781, 18.54], [-8.93, -7.11, 18.54], [-8.758, -4.439, 18.54], [-6.531, -12.452, 18.54], [-6.359, -9.781, 18.54], [-6.188, -7.11, 18.54], [-6.016, -4.439, 18.54], [-3.789, -12.452, 18.54], [-3.618, -9.781, 18.54], [-11.672, -7.11, 18.54], [-11.5, -4.439, 18.54], [-9.272, -12.452, 18.54], [-10.558, -11.117, 20.434], [-10.386, -8.446, 20.434], [-10.215, -5.774, 20.434], [-10.044, -3.103, 20.434], [-7.816, -11.117, 20.434], [-7.644, -8.446, 20.434], [-7.473, -5.774, 20.434], [-7.302, -3.103, 20.434], [-5.074, -11.117, 20.434], [-4.903, -8.446, 20.434], [-4.731, -5.774, 20.434], [-4.56, -3.103, 20.434]]}, "notes_on_the_results": {"warnings": ["By PET-MAD's energies of known phases, these two would react, by 0.23 eV an atom. This is their contact before any new phase has grown."]}, "run_times": ["search of a film's placings with PET-MAD (108 atoms): 93 s on 16 vCPUs (AMD EPYC).", "r²SCAN+rVV10 relaxation of a slab, 5 runs (48 to 108 atoms): 50 to 1,411 s each on 16 vCPUs (Intel Xeon)."]}